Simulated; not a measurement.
{"material": "Mo on BAs(001)", "family": "semiconductors under one contact", "design": {"semiconductor": "BAs", "face": "(001)", "contact": "Mo"}, "name": "Mo on BAs(001)", "semiconductor": "BAs", "semiconductor_face": "(001)", "contact": "Mo", "contact_structure": "bcc", "contact_space_group": "Im-3m", "spin": "none, so any magnetic order is left out", "terminating_element": null, "segregated_element": null, "method": "Periodic cells of alternating semiconductor and contact, each with two interfaces and its own orientation of the contact, which takes the strain. The learned potential PET-MAD chose each cell's endings and arrangement. Our DFT code then relaxed all but the semiconductor's middle in r²SCAN (PAW, 480 eV). A barrier joins r²SCAN's Fermi level to the bulk's HSE06 band edges through the electrostatic potential in that middle, with spin–orbit coupling in the valence edge. It and the interface energy are means of the cell's two interfaces. The interface energy is against the bulk semiconductor and the strained contact, whose strain energy is the learned potential's, at the chemical potentials given, which are in the middle of any range that is left free, and against the pure element for any added atoms. That with no reservoir has each cell at the potentials that favour it least, of those that the two crystals allow. A relaxation has settled once its forces are under 0.12 eV/Å and the next step promises under 0.03 eV, or once they are under 0.35 eV/Å and two steps have gained under 0.03 eV.", "check_against_measurements": {"summary": "The calculated electron barriers were compared with 84 published values, for cleanly laid metals and a few silicides on 16 semiconductors, and their difference between two semiconductors under one contact was 0.42 eV off (root mean square), or 0.38 eV without two partly finished cases. Diamond, SiC, GaN and ZnO were then set aside, as their barriers had been 0.6 to 1.2 eV off in separate checks of changing the contact, and on the other eleven it was 0.30 eV off, against 0.58 eV for predicting none, with barriers that were 0.16 eV too low on average, and nearly 0.4 eV on ZnS, ZnTe and CdTe. The difference between two contacts on one III–V crystal was worse than predicting none, and so was that between two nitrides or other such compounds on Si or Ge. On Ge, counting a later comparison, six of the seven contacts that were calculated under 0.35 eV measure 0.49 to 0.60. The ordered alloys, InAs, GaSb, AlSb, AlP, BP, BAs, BeTe, CdSe, the polar faces of CdS, compound contacts on any of these but Si and Ge, hole barriers, interface energies and the effect of changing the face are unchecked.", "properties": {"electron barrier": {"bar": "missed, with an error in a change of 0.42 eV, against a bar of 0.40 and 1.50 for predicting no change, once two partly finished cases are counted", "least_change_taken_as_resolved": "0.45 eV"}}, "failed": {"a barrier's change between two contacts on one III–V crystal": "an error in a change of 0.22 eV, against a bar of 0.40 and 0.17 for predicting no change", "a barrier's change between two nitrides or other such compounds on Si or Ge": "an error in a change of 0.36 eV, against a bar of 0.40 and 0.26 for predicting no change"}}, "notes": ["arsenic's chemical potential is against its layers as r²SCAN relaxed them, which lie much further apart than in grey arsenic", "every interface is clean and at 0 K; the search lets the outer 3 to 4 Å of each crystal mix, which for a reactive metal can take up most or all of the contact, as that may be only 11 Å thick", "the search is short and can miss the lowest arrangement, and the barriers have no image lowering or band bending", "the k-mesh is shifted to leave out the zone's centre, so states at a band's very edge aren't sampled; a negative barrier means that the Fermi level lies in the band, and its size is rough", "VASP supplied the band edges' small steps from the k-mesh to the true extrema, and the spin–orbit shift"], "caution": "Some of these results are doubtful; see the notes after them.", "electron_barrier_eV": 1.26, "hole_barrier_eV": 0.5, "hse06_band_gap_eV": 1.76, "interface_energy_J_per_m2": 1.5, "interface_energy_with_no_reservoir_J_per_m2": 1.56, "values_are": "means over the cells", "cells_without_a_result": 0, "barrier_standard_error_eV": 0.08, "barrier_standard_error_is": "from the 0.14 eV by which such a contact's cells usually scatter", "chemical_potentials_against_the_elements_eV": {"B": -0.1, "As": -0.1, "Mo": 0.0}, "cells": [{"contact_face": "(310)", "contact_strains_percent": [1.3, -3.9], "area_angstrom2": 45.8, "formula": "As32B36Mo36", "electron_barrier_eV": 1.3, "hole_barrier_eV": 0.46, "interface_energy_J_per_m2": 1.56, "k_mesh": [4, 4, 1], "largest_force_eV_per_angstrom": 0.066, "relaxation_settled": true, "thickest_mixed_layer_angstrom": 0.2, "contact_atoms": 36, "contact_atoms_over_3.6_angstrom_from_the_semiconductors": 18, "structure_from_the_learned_potential": {"lattice_angstrom": [[6.769, 0.0, 0.0], [0.0, 6.769, 0.0], [-0.722, 0.395, 32.326]], "species": ["Mo", "Mo", "Mo", "Mo", "Mo", "Mo", "Mo", "Mo", "Mo", "Mo", "B", "B", "Mo", "B", "Mo", "B", "As", "As", "As", "As", "B", "B", "B", "B", "As", "As", "As", "As", "B", "B", "B", "B", "As", "As", "As", "As", "B", "B", "B", "B", "As", "As", "As", "As", "B", "B", "B", "B", "As", "As", "As", "As", "B", "B", "B", "B", "As", "As", "As", "As", "B", "B", "B", "B", "As", "As", "As", "As", "B", "B", "B", "B", "As", "As", "As", "As", "B", "B", "Mo", "Mo", "B", "B", "Mo", "Mo", "Mo", "Mo", "Mo", "Mo", "Mo", "Mo", "Mo", "Mo", "Mo", "Mo", "Mo", "Mo", "Mo", "Mo", "Mo", "Mo", "Mo", "Mo", "Mo", "Mo"], "cartesian_positions_angstrom": [[0.218, 5.046, -14.228], [2.475, 2.791, -14.205], [4.717, 0.539, -14.206], [4.526, 4.839, -13.298], [2.274, 0.343, -13.284], [0.008, 2.576, -13.27], [6.454, 0.086, -12.234], [2.07, 4.493, -12.125], [4.279, 2.399, -12.042], [6.357, 4.395, -11.194], [1.629, 6.442, -11.218], [4.138, 4.425, -11.105], [1.582, 1.913, -11.086], [6.192, 2.077, -11.035], [3.795, 6.631, -11.034], [3.129, 3.418, -10.172], [3.406, 1.62, -9.095], [3.374, 5.124, -8.955], [0.025, 1.213, -8.956], [6.734, 5.414, -8.887], [5.094, 1.679, -7.821], [1.724, 1.627, -7.777], [1.671, 5.129, -7.76], [5.051, 5.114, -7.726], [1.677, 3.375, -6.647], [5.111, 3.383, -6.623], [5.03, 0.019, -6.537], [1.723, 6.768, -6.522], [3.388, 3.376, -5.428], [3.381, 6.784, -5.325], [0.01, 3.371, -5.402], [-0.008, 6.779, -5.373], [3.387, 5.064, -4.192], [3.382, 1.712, -4.179], [0.0, 5.072, -4.197], [0.002, 1.696, -4.185], [5.077, 1.692, -2.992], [5.077, 5.077, -2.992], [1.692, 1.692, -2.992], [1.692, 5.077, -2.992], [5.077, 3.384, -1.795], [5.077, 6.769, -1.795], [1.692, 3.384, -1.795], [1.692, 6.769, -1.795], [0.0, 6.769, -0.598], [0.0, 3.384, -0.598], [3.384, 6.769, -0.598], [3.384, 3.384, -0.598], [0.0, 1.692, 0.598], [0.0, 5.077, 0.598], [3.384, 1.692, 0.598], [3.384, 5.077, 0.598], [1.692, 5.077, 1.795], [1.692, 1.692, 1.795], [5.077, 5.077, 1.795], [5.077, 1.692, 1.795], [1.692, 6.769, 2.992], [1.692, 3.384, 2.992], [5.077, 6.769, 2.992], [5.077, 3.384, 2.992], [3.375, 3.386, 4.14], [3.376, 6.778, 4.176], [0.008, 3.379, 4.228], [0.01, 6.76, 4.201], [3.388, 5.05, 5.328], [3.368, 1.735, 5.346], [0.011, 5.093, 5.444], [0.001, 1.658, 5.424], [5.042, 1.715, 6.534], [5.027, 5.1, 6.564], [1.757, 5.042, 6.58], [1.704, 1.668, 6.627], [4.745, 0.037, 7.697], [5.028, 3.396, 7.758], [2.174, 6.74, 7.761], [1.765, 3.362, 7.898], [6.733, 3.626, 8.977], [1.312, 0.564, 9.851], [3.521, 2.964, 9.841], [1.471, 5.173, 9.895], [5.73, 2.618, 9.919], [3.71, 5.124, 10.03], [5.759, 0.399, 10.007], [0.986, 2.475, 10.857], [5.658, 4.681, 10.937], [3.301, 0.296, 11.045], [0.812, 6.741, 12.08], [3.044, 4.474, 12.095], [5.316, 2.226, 12.111], [2.846, 2.035, 13.021], [0.595, 4.276, 13.018], [5.108, 6.535, 13.04], [4.888, 4.076, 14.052], [0.376, 1.818, 14.036], [2.627, 6.336, 14.057], [4.664, 1.588, 15.08], [0.154, 6.102, 15.071], [2.408, 3.847, 15.082], [4.441, 5.883, 16.065], [6.701, 3.622, 16.062], [2.186, 1.368, 16.06], [4.21, 3.404, 17.105], [6.463, 1.152, 17.082], [1.953, 5.657, 17.092]]}, "structure_relaxed_in_r2scan": {"lattice_angstrom": [[6.769, 0.0, 0.0], [0.0, 6.769, 0.0], [-0.6, 0.477, 32.413]], "species": ["Mo", "Mo", "Mo", "Mo", "Mo", "Mo", "Mo", "Mo", "Mo", "Mo", "B", "B", "Mo", "B", "Mo", "B", "As", "As", "As", "As", "B", "B", "B", "B", "As", "As", "As", "As", "B", "B", "B", "B", "As", "As", "As", "As", "B", "B", "B", "B", "As", "As", "As", "As", "B", "B", "B", "B", "As", "As", "As", "As", "B", "B", "B", "B", "As", "As", "As", "As", "B", "B", "B", "B", "As", "As", "As", "As", "B", "B", "B", "B", "As", "As", "As", "As", "B", "B", "Mo", "Mo", "B", "B", "Mo", "Mo", "Mo", "Mo", "Mo", "Mo", "Mo", "Mo", "Mo", "Mo", "Mo", "Mo", "Mo", "Mo", "Mo", "Mo", "Mo", "Mo", "Mo", "Mo", "Mo", "Mo"], "cartesian_positions_angstrom": [[0.208, 5.048, -14.291], [2.451, 2.777, -14.267], [4.698, 0.529, -14.267], [4.503, 4.803, -13.343], [2.261, 0.338, -13.331], [-0.013, 2.566, -13.348], [6.451, 0.08, -12.275], [2.018, 4.55, -12.204], [4.231, 2.397, -12.042], [6.277, 4.384, -11.27], [1.646, 6.489, -11.229], [4.064, 4.431, -11.163], [1.549, 1.946, -11.141], [6.189, 2.099, -11.139], [3.791, 6.608, -11.056], [3.077, 3.435, -10.188], [3.424, 1.612, -9.124], [3.34, 5.117, -8.966], [0.086, 1.253, -8.954], [6.72, 5.432, -8.919], [5.124, 1.688, -7.848], [1.761, 1.625, -7.774], [1.656, 5.127, -7.765], [5.034, 5.105, -7.757], [1.688, 3.374, -6.638], [5.108, 3.383, -6.632], [5.035, 0.02, -6.567], [1.727, 6.764, -6.517], [3.392, 3.378, -5.428], [3.391, 6.778, -5.329], [0.011, 3.372, -5.407], [-0.009, 6.78, -5.383], [3.394, 5.062, -4.19], [3.385, 1.709, -4.181], [-0.001, 5.072, -4.2], [-0.002, 1.696, -4.189], [5.077, 1.692, -2.992], [5.077, 5.077, -2.992], [1.692, 1.692, -2.992], [1.692, 5.077, -2.992], [5.077, 3.384, -1.795], [5.077, 6.769, -1.795], [1.692, 3.384, -1.795], [1.692, 6.769, -1.795], [0.0, 6.769, -0.598], [0.0, 3.384, -0.598], [3.384, 6.769, -0.598], [3.384, 3.384, -0.598], [0.0, 1.692, 0.598], [0.0, 5.077, 0.598], [3.384, 1.692, 0.598], [3.384, 5.077, 0.598], [1.692, 5.077, 1.795], [1.692, 1.692, 1.795], [5.077, 5.077, 1.795], [5.077, 1.692, 1.795], [1.692, 6.769, 2.992], [1.692, 3.384, 2.992], [5.077, 6.769, 2.992], [5.077, 3.384, 2.992], [3.376, 3.382, 4.144], [3.374, 6.777, 4.183], [0.004, 3.379, 4.224], [0.01, 6.757, 4.202], [3.384, 5.049, 5.33], [3.365, 1.731, 5.366], [0.005, 5.084, 5.44], [-0.004, 1.661, 5.424], [5.046, 1.729, 6.555], [5.022, 5.111, 6.568], [1.748, 5.011, 6.591], [1.69, 1.65, 6.636], [4.724, 0.045, 7.723], [5.041, 3.421, 7.758], [2.126, 6.707, 7.764], [1.774, 3.336, 7.915], [6.717, 3.656, 8.982], [1.311, 0.535, 9.89], [3.553, 2.936, 9.835], [1.433, 5.159, 9.95], [5.727, 2.655, 9.953], [3.665, 5.07, 10.023], [5.761, 0.448, 10.068], [0.987, 2.484, 10.851], [5.606, 4.699, 10.997], [3.319, 0.268, 11.062], [0.831, 6.741, 12.116], [3.054, 4.452, 12.122], [5.352, 2.222, 12.136], [2.865, 2.023, 13.053], [0.613, 4.276, 13.058], [5.116, 6.515, 13.083], [4.92, 4.08, 14.094], [0.406, 1.822, 14.076], [2.657, 6.339, 14.08], [4.711, 1.612, 15.112], [0.2, 6.131, 15.106], [2.452, 3.871, 15.102], [4.51, 5.921, 16.096], [6.767, 3.672, 16.094], [2.258, 1.413, 16.101], [4.303, 3.464, 17.128], [6.552, 1.213, 17.115], [2.047, 5.714, 17.118]]}}, {"contact_face": "(110)", "contact_strains_percent": [1.9, -3.9], "area_angstrom2": 68.7, "formula": "As54B48Mo60", "electron_barrier_eV": 1.26, "hole_barrier_eV": 0.5, "interface_energy_J_per_m2": 1.63, "k_mesh": [4, 4, 1], "largest_force_eV_per_angstrom": 0.143, "relaxation_settled": true, "thickest_mixed_layer_angstrom": 0.0, "contact_atoms": 60, "contact_atoms_over_3.6_angstrom_from_the_semiconductors": 40, "structure_from_the_learned_potential": {"lattice_angstrom": [[3.384, 6.769, 0.0], [-6.769, 6.769, 0.0], [-4.233, 1.695, 34.761]], "species": ["Mo", "Mo", "Mo", "Mo", "Mo", "Mo", "Mo", "Mo", "Mo", "Mo", "Mo", "Mo", "Mo", "Mo", "Mo", "Mo", "Mo", "Mo", "Mo", "Mo", "As", "As", "As", "As", "As", "As", "B", "B", "B", "B", "B", "B", "As", "As", "As", "As", "As", "As", "B", "B", "B", "B", "B", "B", "As", "As", "As", "As", "As", "As", "B", "B", "B", "B", "B", "B", "As", "As", "As", "As", "As", "As", "B", "B", "B", "B", "B", "B", "As", "As", "As", "As", "As", "As", "B", "B", "B", "B", "B", "B", "As", "As", "As", "As", "As", "As", "B", "B", "B", "B", "B", "B", "As", "As", "As", "As", "As", "As", "B", "B", "B", "B", "B", "B", "As", "As", "As", "As", "As", "As", "B", "B", "B", "B", "B", "B", "As", "As", "As", "As", "As", "As", "Mo", "Mo", "Mo", "Mo", "Mo", "Mo", "Mo", "Mo", "Mo", "Mo", "Mo", "Mo", "Mo", "Mo", "Mo", "Mo", "Mo", "Mo", "Mo", "Mo", "Mo", "Mo", "Mo", "Mo", "Mo", "Mo", "Mo", "Mo", "Mo", "Mo", "Mo", "Mo", "Mo", "Mo", "Mo", "Mo", "Mo", "Mo", "Mo", "Mo"], "cartesian_positions_angstrom": [[-4.6, 10.825, -13.431], [-2.183, 9.467, -13.43], [-4.935, 8.125, -13.404], [2.545, 6.738, -13.403], [-5.236, 5.398, -13.401], [-2.556, 6.783, -13.4], [-0.506, 2.673, -13.334], [-2.889, 4.081, -13.33], [-0.172, 5.398, -13.317], [0.162, 8.126, -13.316], [-3.566, 8.862, -11.277], [-3.221, 11.427, -11.271], [-1.852, 1.987, -11.186], [-1.55, 4.759, -11.185], [-1.166, 7.458, -11.168], [1.145, 6.064, -11.166], [-3.874, 6.196, -11.124], [-6.301, 7.328, -11.116], [0.781, 3.33, -11.056], [-0.796, 10.196, -11.056], [-0.071, 8.592, -9.059], [0.075, 4.941, -9.054], [-3.447, 5.013, -8.958], [0.067, 1.765, -8.955], [-3.435, 8.236, -8.948], [-3.334, 12.082, -8.949], [-1.677, 5.033, -7.833], [-1.704, 1.739, -7.829], [-1.729, 8.413, -7.782], [1.73, 5.128, -7.777], [-5.095, 5.105, -7.703], [-5.057, 8.437, -7.699], [-1.67, 6.734, -6.602], [1.671, 6.808, -6.6], [-1.692, 3.388, -6.597], [-1.731, 10.137, -6.582], [-5.036, 10.174, -6.58], [-5.077, 6.77, -6.506], [-6.788, 6.778, -5.373], [0.008, 3.39, -5.402], [-0.0, 6.772, -5.388], [-3.393, 3.383, -5.403], [-3.364, 6.763, -5.374], [-3.384, 10.154, -5.359], [-0.002, 1.704, -4.189], [0.003, 5.078, -4.195], [-0.002, 8.465, -4.195], [-3.382, 5.07, -4.189], [-3.377, 8.457, -4.18], [-3.39, 11.852, -4.18], [-5.077, 5.077, -2.992], [-5.077, 8.461, -2.992], [1.692, 5.077, -2.992], [-1.692, 1.692, -2.992], [-1.692, 5.077, -2.992], [-1.692, 8.461, -2.992], [-5.077, 6.769, -1.795], [-5.077, 10.154, -1.795], [1.692, 6.769, -1.795], [-1.692, 3.384, -1.795], [-1.692, 6.769, -1.795], [-1.692, 10.154, -1.795], [-3.384, 3.384, -0.598], [-3.384, 6.769, -0.598], [-3.384, 10.154, -0.598], [-6.769, 6.769, -0.598], [0.0, 3.384, -0.598], [0.0, 6.769, -0.598], [-3.384, 5.077, 0.598], [-3.384, 8.461, 0.598], [-3.384, 11.846, 0.598], [0.0, 1.692, 0.598], [0.0, 5.077, 0.598], [0.0, 8.461, 0.598], [-1.692, 1.692, 1.795], [-1.692, 5.077, 1.795], [-1.692, 8.461, 1.795], [-5.077, 5.077, 1.795], [-5.077, 8.461, 1.795], [1.692, 5.077, 1.795], [-1.692, 3.384, 2.992], [-1.692, 6.769, 2.992], [-1.692, 10.154, 2.992], [-5.077, 6.769, 2.992], [-5.077, 10.154, 2.992], [1.692, 6.769, 2.992], [-6.768, 6.768, 4.189], [-0.002, 3.382, 4.189], [-0.0, 6.762, 4.186], [-3.383, 3.379, 4.188], [-3.387, 6.771, 4.188], [-3.386, 10.156, 4.186], [0.0, 1.69, 5.386], [0.002, 5.073, 5.386], [0.003, 8.451, 5.383], [-3.386, 5.075, 5.378], [-3.389, 8.468, 5.383], [-3.386, 11.846, 5.386], [-1.694, 8.458, 6.57], [-5.074, 5.074, 6.576], [-1.697, 5.074, 6.574], [1.694, 8.438, 6.584], [1.692, 5.074, 6.586], [-5.081, 8.478, 6.586], [-1.697, 3.371, 7.752], [-5.076, 6.776, 7.756], [-1.696, 6.774, 7.764], [-1.69, 10.143, 7.764], [1.685, 3.404, 7.802], [1.695, 6.745, 7.802], [-3.371, 3.376, 8.953], [-0.036, 3.394, 8.963], [-3.399, 6.771, 8.954], [-6.74, 6.75, 8.966], [-0.011, 6.77, 8.983], [-3.377, 10.144, 8.983], [-0.003, 1.688, 10.108], [-3.385, 5.074, 10.161], [-0.218, 5.117, 10.196], [-3.175, 11.795, 10.201], [-0.091, 8.476, 10.204], [-3.294, 8.441, 10.203], [-1.694, 8.46, 12.204], [-1.4, 11.265, 12.245], [-1.991, 5.666, 12.25], [-4.414, 7.172, 12.374], [-2.362, 2.987, 12.379], [-4.078, 9.848, 12.407], [0.686, 7.082, 12.418], [-0.006, 1.696, 12.493], [0.371, 4.375, 12.49], [-3.764, 12.556, 12.49], [-3.39, 5.079, 14.526], [-3.047, 7.761, 14.534], [-0.349, 9.164, 14.536], [-2.708, 10.475, 14.576], [-0.685, 6.448, 14.577], [-1.034, 3.729, 14.619], [-5.744, 6.425, 14.62], [-5.393, 9.135, 14.647], [2.001, 7.788, 14.65], [1.689, 5.077, 14.662], [-1.353, 11.159, 16.848], [-1.701, 8.46, 16.853], [-2.048, 5.76, 16.846], [-2.39, 3.054, 16.848], [-3.718, 12.52, 16.876], [-4.05, 9.805, 16.855], [-4.393, 7.094, 16.849], [0.656, 7.115, 16.854], [0.327, 4.398, 16.873], [-0.003, 1.689, 16.882], [-2.714, 10.496, 19.125], [-3.061, 7.795, 19.111], [-3.402, 5.081, 19.111], [-0.352, 9.134, 19.115], [1.696, 5.065, 19.122], [-5.408, 9.119, 19.118], [-5.752, 6.419, 19.126], [-0.687, 6.424, 19.104], [-1.027, 3.722, 19.106], [2.026, 7.78, 19.124]]}, "structure_relaxed_in_r2scan": {"lattice_angstrom": [[3.384, 6.769, 0.0], [-6.769, 6.769, 0.0], [-4.226, 1.696, 34.78]], "species": ["Mo", "Mo", "Mo", "Mo", "Mo", "Mo", "Mo", "Mo", "Mo", "Mo", "Mo", "Mo", "Mo", "Mo", "Mo", "Mo", "Mo", "Mo", "Mo", "Mo", "As", "As", "As", "As", "As", "As", "B", "B", "B", "B", "B", "B", "As", "As", "As", "As", "As", "As", "B", "B", "B", "B", "B", "B", "As", "As", "As", "As", "As", "As", "B", "B", "B", "B", "B", "B", "As", "As", "As", "As", "As", "As", "B", "B", "B", "B", "B", "B", "As", "As", "As", "As", "As", "As", "B", "B", "B", "B", "B", "B", "As", "As", "As", "As", "As", "As", "B", "B", "B", "B", "B", "B", "As", "As", "As", "As", "As", "As", "B", "B", "B", "B", "B", "B", "As", "As", "As", "As", "As", "As", "B", "B", "B", "B", "B", "B", "As", "As", "As", "As", "As", "As", "Mo", "Mo", "Mo", "Mo", "Mo", "Mo", "Mo", "Mo", "Mo", "Mo", "Mo", "Mo", "Mo", "Mo", "Mo", "Mo", "Mo", "Mo", "Mo", "Mo", "Mo", "Mo", "Mo", "Mo", "Mo", "Mo", "Mo", "Mo", "Mo", "Mo", "Mo", "Mo", "Mo", "Mo", "Mo", "Mo", "Mo", "Mo", "Mo", "Mo"], "cartesian_positions_angstrom": [[-4.59, 10.821, -13.466], [-2.201, 9.472, -13.463], [-4.932, 8.129, -13.456], [2.543, 6.741, -13.463], [-5.246, 5.398, -13.452], [-2.563, 6.783, -13.462], [-0.507, 2.688, -13.431], [-2.898, 4.068, -13.427], [-0.179, 5.405, -13.426], [0.163, 8.114, -13.423], [-3.552, 8.821, -11.3], [-3.242, 11.468, -11.3], [-1.87, 1.996, -11.307], [-1.543, 4.756, -11.306], [-1.148, 7.48, -11.236], [1.126, 6.04, -11.231], [-3.865, 6.157, -11.244], [-6.312, 7.365, -11.244], [0.766, 3.339, -11.166], [-0.788, 10.186, -11.169], [-0.075, 8.572, -9.05], [0.079, 4.958, -9.047], [-3.442, 5.057, -8.989], [0.058, 1.709, -8.986], [-3.419, 8.401, -8.904], [-3.348, 11.917, -8.905], [-1.679, 5.045, -7.866], [-1.704, 1.722, -7.863], [-1.715, 8.462, -7.766], [1.718, 5.077, -7.763], [-5.075, 5.095, -7.712], [-5.076, 8.443, -7.711], [-1.676, 6.746, -6.61], [1.676, 6.792, -6.608], [-1.693, 3.384, -6.609], [-1.7, 10.156, -6.55], [-5.066, 10.152, -6.549], [-5.075, 6.769, -6.516], [-6.787, 6.776, -5.376], [-0.005, 3.386, -5.388], [0.0, 6.769, -5.395], [-3.379, 3.384, -5.387], [-3.365, 6.763, -5.376], [-3.383, 10.153, -5.356], [-0.007, 1.697, -4.185], [-0.0, 5.078, -4.192], [0.0, 8.46, -4.192], [-3.377, 5.073, -4.185], [-3.376, 8.456, -4.179], [-3.392, 11.851, -4.179], [-5.077, 5.077, -2.992], [-5.077, 8.461, -2.992], [1.692, 5.077, -2.992], [-1.692, 1.692, -2.992], [-1.692, 5.077, -2.992], [-1.692, 8.461, -2.992], [-5.077, 6.769, -1.795], [-5.077, 10.154, -1.795], [1.692, 6.769, -1.795], [-1.692, 3.384, -1.795], [-1.692, 6.769, -1.795], [-1.692, 10.154, -1.795], [-3.384, 3.384, -0.598], [-3.384, 6.769, -0.598], [-3.384, 10.154, -0.598], [-6.769, 6.769, -0.598], [0.0, 3.384, -0.598], [0.0, 6.769, -0.598], [-3.384, 5.077, 0.598], [-3.384, 8.461, 0.598], [-3.384, 11.846, 0.598], [0.0, 1.692, 0.598], [0.0, 5.077, 0.598], [0.0, 8.461, 0.598], [-1.692, 1.692, 1.795], [-1.692, 5.077, 1.795], [-1.692, 8.461, 1.795], [-5.077, 5.077, 1.795], [-5.077, 8.461, 1.795], [1.692, 5.077, 1.795], [-1.692, 3.384, 2.992], [-1.692, 6.769, 2.992], [-1.692, 10.154, 2.992], [-5.077, 6.769, 2.992], [-5.077, 10.154, 2.992], [1.692, 6.769, 2.992], [-6.767, 6.771, 4.186], [-0.002, 3.384, 4.187], [-0.0, 6.764, 4.184], [-3.382, 3.381, 4.187], [-3.387, 6.773, 4.187], [-3.384, 10.159, 4.184], [-0.0, 1.693, 5.383], [0.001, 5.074, 5.383], [0.003, 8.452, 5.38], [-3.383, 5.077, 5.377], [-3.387, 8.472, 5.379], [-3.385, 11.85, 5.383], [-1.692, 8.462, 6.568], [-5.073, 5.079, 6.572], [-1.694, 5.076, 6.574], [1.693, 8.441, 6.58], [1.693, 5.079, 6.581], [-5.077, 8.485, 6.578], [-1.699, 3.37, 7.753], [-5.068, 6.786, 7.747], [-1.696, 6.778, 7.769], [-1.688, 10.146, 7.768], [1.694, 3.409, 7.799], [1.692, 6.748, 7.801], [-3.372, 3.384, 8.964], [-0.028, 3.405, 8.964], [-3.399, 6.772, 8.962], [-6.734, 6.752, 8.96], [-0.014, 6.793, 9.0], [-3.371, 10.135, 8.998], [0.011, 1.692, 10.097], [-3.39, 5.078, 10.166], [-0.212, 5.126, 10.194], [-3.17, 11.804, 10.19], [-0.078, 8.497, 10.222], [-3.308, 8.429, 10.217], [-1.698, 8.468, 12.284], [-1.402, 11.263, 12.309], [-2.003, 5.667, 12.305], [-4.412, 7.182, 12.4], [-2.365, 2.973, 12.405], [-4.085, 9.842, 12.424], [0.688, 7.082, 12.43], [-0.008, 1.693, 12.513], [0.374, 4.387, 12.51], [-3.763, 12.533, 12.511], [-3.389, 5.079, 14.571], [-3.043, 7.766, 14.571], [-0.354, 9.158, 14.572], [-2.709, 10.48, 14.593], [-0.685, 6.439, 14.59], [-1.031, 3.727, 14.639], [-5.748, 6.43, 14.64], [-5.4, 9.136, 14.656], [2.003, 7.787, 14.656], [1.688, 5.074, 14.665], [-1.358, 11.16, 16.851], [-1.699, 8.458, 16.846], [-2.047, 5.755, 16.845], [-2.388, 3.052, 16.845], [-3.716, 12.528, 16.865], [-4.052, 9.807, 16.847], [-4.396, 7.099, 16.843], [0.66, 7.114, 16.848], [0.332, 4.401, 16.865], [-0.003, 1.693, 16.874], [-2.714, 10.498, 19.1], [-3.054, 7.795, 19.092], [-3.393, 5.084, 19.095], [-0.342, 9.129, 19.097], [1.689, 5.065, 19.107], [-5.411, 9.122, 19.101], [-5.753, 6.419, 19.097], [-0.681, 6.42, 19.089], [-1.029, 3.73, 19.083], [2.017, 7.792, 19.103]]}}, {"contact_face": "(100)", "contact_strains_percent": [-3.9, -3.9], "area_angstrom2": 45.8, "formula": "As38B40Mo40", "electron_barrier_eV": 1.22, "hole_barrier_eV": 0.54, "interface_energy_J_per_m2": 1.31, "k_mesh": [4, 4, 1], "largest_force_eV_per_angstrom": 0.043, "relaxation_settled": true, "thickest_mixed_layer_angstrom": 0.0, "contact_atoms": 40, "contact_atoms_over_3.6_angstrom_from_the_semiconductors": 20, "structure_from_the_learned_potential": {"lattice_angstrom": [[6.769, 0.0, 0.0], [0.0, 6.769, 0.0], [3.033, -1.045, 35.952]], "species": ["Mo", "Mo", "Mo", "Mo", "Mo", "Mo", "Mo", "Mo", "Mo", "Mo", "Mo", "Mo", "Mo", "Mo", "Mo", "B", "B", "B", "B", "As", "As", "As", "As", "As", "B", "B", "B", "B", "As", "As", "As", "As", "B", "B", "B", "B", "As", "As", "As", "As", "B", "B", "B", "B", "As", "As", "As", "As", "B", "B", "B", "B", "As", "As", "As", "As", "B", "B", "B", "B", "As", "As", "As", "As", "B", "B", "B", "B", "As", "As", "As", "As", "B", "B", "B", "B", "As", "As", "As", "As", "B", "B", "B", "B", "As", "As", "As", "As", "As", "B", "B", "B", "B", "Mo", "Mo", "Mo", "Mo", "Mo", "Mo", "Mo", "Mo", "Mo", "Mo", "Mo", "Mo", "Mo", "Mo", "Mo", "Mo", "Mo", "Mo", "Mo", "Mo", "Mo", "Mo", "Mo", "Mo", "Mo"], "cartesian_positions_angstrom": [[5.082, 5.079, -17.374], [2.379, 3.718, -17.328], [1.017, 6.44, -17.326], [6.434, 2.361, -17.31], [3.731, 1.027, -17.315], [0.313, 4.425, -15.819], [3.083, 5.732, -15.82], [5.758, 0.311, -15.748], [4.406, 3.078, -15.748], [1.698, 1.694, -15.728], [6.42, 2.386, -14.05], [3.748, 1.003, -14.046], [2.376, 3.773, -13.937], [1.021, 6.385, -13.934], [5.083, 5.079, -13.598], [0.352, 4.403, -13.561], [3.045, 5.754, -13.561], [4.423, 2.981, -13.308], [5.745, 0.406, -13.309], [1.697, 1.696, -12.694], [5.063, 6.605, -11.421], [5.091, 3.554, -11.419], [1.584, 6.298, -11.266], [1.807, 3.858, -11.268], [3.36, 6.733, -10.223], [0.024, 3.426, -10.226], [6.7, 6.692, -10.127], [3.456, 3.465, -10.124], [3.386, 1.701, -9.045], [6.77, 1.689, -9.05], [6.724, 5.052, -8.9], [3.433, 5.106, -8.9], [1.691, 1.694, -7.829], [5.079, 1.694, -7.822], [1.693, 5.079, -7.756], [5.078, 5.079, -7.688], [1.695, 0.018, -6.591], [1.693, 3.371, -6.591], [5.088, 0.026, -6.567], [5.067, 3.363, -6.568], [3.377, 3.371, -5.379], [3.385, 6.782, -5.385], [0.0, 3.374, -5.386], [0.009, 6.786, -5.38], [3.383, 5.078, -4.195], [3.381, 1.692, -4.18], [0.003, 5.078, -4.196], [0.005, 1.696, -4.18], [5.077, 1.692, -2.992], [5.077, 5.077, -2.992], [1.692, 1.692, -2.992], [1.692, 5.077, -2.992], [5.077, 3.384, -1.795], [5.077, 6.769, -1.795], [1.692, 3.384, -1.795], [1.692, 6.769, -1.795], [0.0, 6.769, -0.598], [0.0, 3.384, -0.598], [3.384, 6.769, -0.598], [3.384, 3.384, -0.598], [0.0, 1.692, 0.598], [0.0, 5.077, 0.598], [3.384, 1.692, 0.598], [3.384, 5.077, 0.598], [1.692, 5.077, 1.795], [1.692, 1.692, 1.795], [5.077, 5.077, 1.795], [5.077, 1.692, 1.795], [1.692, 6.769, 2.992], [1.692, 3.384, 2.992], [5.077, 6.769, 2.992], [5.077, 3.384, 2.992], [3.384, 3.382, 4.123], [3.384, 6.769, 4.172], [-0.001, 3.382, 4.229], [-0.0, 6.769, 4.227], [3.41, 5.034, 5.318], [3.358, 1.735, 5.325], [0.007, 5.076, 5.451], [-0.006, 1.691, 5.454], [5.002, 1.757, 6.543], [1.768, 5.005, 6.538], [5.039, 5.099, 6.634], [1.726, 1.665, 6.642], [4.609, 0.106, 7.68], [2.157, 6.655, 7.683], [1.861, 3.37, 7.829], [4.908, 3.399, 7.835], [6.762, 6.745, 9.11], [1.282, 4.019, 9.723], [5.471, 2.697, 9.734], [4.053, 5.402, 9.977], [2.7, 1.324, 9.979], [3.378, 3.363, 10.022], [4.685, 0.655, 10.352], [2.072, 6.071, 10.353], [6.071, 4.695, 10.448], [0.682, 2.023, 10.462], [6.76, 6.744, 12.147], [1.374, 4.036, 12.159], [5.378, 2.684, 12.168], [4.033, 5.358, 12.234], [2.724, 1.358, 12.236], [6.096, 4.711, 13.728], [0.661, 2.007, 13.731], [4.738, 0.654, 13.749], [2.018, 6.062, 13.745], [3.378, 3.359, 13.785], [2.698, 1.323, 15.389], [6.762, 6.742, 15.37], [4.059, 5.391, 15.389], [1.34, 4.034, 15.376], [5.416, 2.68, 15.38], [3.382, 3.353, 16.982], [0.67, 1.994, 16.99], [4.731, 0.648, 16.998], [2.025, 6.073, 16.988], [6.081, 4.714, 16.979]]}, "structure_relaxed_in_r2scan": {"lattice_angstrom": [[6.769, 0.0, 0.0], [0.0, 6.769, 0.0], [3.039, -1.029, 35.925]], "species": ["Mo", "Mo", "Mo", "Mo", "Mo", "Mo", "Mo", "Mo", "Mo", "Mo", "Mo", "Mo", "Mo", "Mo", "Mo", "B", "B", "B", "B", "As", "As", "As", "As", "As", "B", "B", "B", "B", "As", "As", "As", "As", "B", "B", "B", "B", "As", "As", "As", "As", "B", "B", "B", "B", "As", "As", "As", "As", "B", "B", "B", "B", "As", "As", "As", "As", "B", "B", "B", "B", "As", "As", "As", "As", "B", "B", "B", "B", "As", "As", "As", "As", "B", "B", "B", "B", "As", "As", "As", "As", "B", "B", "B", "B", "As", "As", "As", "As", "As", "B", "B", "B", "B", "Mo", "Mo", "Mo", "Mo", "Mo", "Mo", "Mo", "Mo", "Mo", "Mo", "Mo", "Mo", "Mo", "Mo", "Mo", "Mo", "Mo", "Mo", "Mo", "Mo", "Mo", "Mo", "Mo", "Mo", "Mo"], "cartesian_positions_angstrom": [[5.078, 5.08, -17.338], [2.356, 3.708, -17.326], [1.025, 6.443, -17.332], [6.42, 2.358, -17.306], [3.733, 1.028, -17.305], [0.325, 4.409, -15.812], [3.055, 5.745, -15.817], [5.756, 0.308, -15.77], [4.398, 3.078, -15.782], [1.692, 1.693, -15.689], [6.392, 2.384, -13.993], [3.758, 1.001, -13.995], [2.363, 3.774, -13.948], [1.02, 6.38, -13.948], [5.076, 5.076, -13.596], [0.353, 4.388, -13.533], [3.03, 5.767, -13.536], [4.405, 3.015, -13.369], [5.744, 0.37, -13.362], [1.688, 1.695, -12.703], [5.07, 6.648, -11.453], [5.088, 3.499, -11.454], [1.6, 6.321, -11.292], [1.784, 3.835, -11.291], [3.357, 6.748, -10.238], [0.029, 3.408, -10.235], [6.707, 6.704, -10.155], [3.447, 3.449, -10.158], [3.386, 1.698, -9.052], [6.767, 1.688, -9.052], [6.723, 5.052, -8.934], [3.431, 5.103, -8.937], [1.692, 1.692, -7.833], [5.076, 1.692, -7.827], [1.693, 5.077, -7.783], [5.076, 5.078, -7.717], [1.692, 0.011, -6.603], [1.692, 3.375, -6.603], [5.087, 0.021, -6.579], [5.065, 3.364, -6.581], [3.376, 3.372, -5.388], [3.384, 6.778, -5.395], [-0.001, 3.375, -5.396], [0.008, 6.782, -5.388], [3.383, 5.076, -4.198], [3.381, 1.69, -4.186], [0.002, 5.077, -4.199], [0.004, 1.695, -4.186], [5.077, 1.692, -2.992], [5.077, 5.077, -2.992], [1.692, 1.692, -2.992], [1.692, 5.077, -2.992], [5.077, 3.384, -1.795], [5.077, 6.769, -1.795], [1.692, 3.384, -1.795], [1.692, 6.769, -1.795], [0.0, 6.769, -0.598], [0.0, 3.384, -0.598], [3.384, 6.769, -0.598], [3.384, 3.384, -0.598], [0.0, 1.692, 0.598], [0.0, 5.077, 0.598], [3.384, 1.692, 0.598], [3.384, 5.077, 0.598], [1.692, 5.077, 1.795], [1.692, 1.692, 1.795], [5.077, 5.077, 1.795], [5.077, 1.692, 1.795], [1.692, 6.769, 2.992], [1.692, 3.384, 2.992], [5.077, 6.769, 2.992], [5.077, 3.384, 2.992], [3.384, 3.386, 4.137], [3.384, 6.77, 4.183], [0.0, 3.386, 4.222], [0.0, 6.768, 4.219], [3.41, 5.036, 5.341], [3.359, 1.734, 5.342], [0.006, 5.076, 5.447], [-0.006, 1.692, 5.445], [5.015, 1.754, 6.557], [1.756, 5.019, 6.556], [5.056, 5.108, 6.635], [1.71, 1.664, 6.636], [4.631, 0.092, 7.691], [2.139, 6.679, 7.693], [1.809, 3.377, 7.85], [4.962, 3.395, 7.853], [6.769, 6.757, 9.105], [1.32, 4.041, 9.763], [5.446, 2.706, 9.766], [4.072, 5.423, 9.932], [2.693, 1.328, 9.941], [3.385, 3.376, 9.997], [4.686, 0.665, 10.348], [2.082, 6.086, 10.352], [6.076, 4.693, 10.392], [0.688, 2.055, 10.401], [6.768, 6.757, 12.1], [1.381, 4.051, 12.173], [5.384, 2.695, 12.176], [4.056, 5.393, 12.212], [2.712, 1.35, 12.222], [6.101, 4.714, 13.709], [0.659, 2.031, 13.704], [4.748, 0.656, 13.732], [2.016, 6.088, 13.728], [3.378, 3.374, 13.741], [2.706, 1.338, 15.393], [6.764, 6.76, 15.364], [4.062, 5.401, 15.378], [1.354, 4.053, 15.378], [5.4, 2.69, 15.378], [3.375, 3.377, 16.948], [0.663, 2.02, 16.937], [4.732, 0.66, 16.981], [2.033, 6.083, 16.951], [6.096, 4.722, 16.932]]}}], "notes_on_the_results": {"notes": ["in cell 2 the two interfaces together are rich in the semiconductor's anions, as the search could choose among a face's endings and add atoms; a real contact with fewer to draw on could have another barrier", "the search could add or remove atoms at the chemical potentials given, as if from a reservoir, and the interface energy includes what that gained; had the two crystals been their only source, with pure elements left over, the same cells would give 1.56 J/m², or less if those elements reacted in turn"]}, "run_times": ["structure search with the learned potential PET-MAD, 4 runs (104 to 162 atoms): 327 to 859 s each on 16 vCPUs (AMD EPYC, Intel Xeon).", "r²SCAN relaxation in our DFT code, 3 runs (104 to 162 atoms): 73 to 220 s each on 16 vCPUs (AMD EPYC).", "r²SCAN single point in our DFT code (104 atoms): 515 s on 16 vCPUs (Intel Xeon).", "r²SCAN single point in our DFT code, 2 runs (118 to 162 atoms): 114 to 236 s each on 16 vCPUs (AMD EPYC)."]}